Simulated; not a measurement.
{"formula": "RbU(SO4)2", "space_group": "P6_3/mmc", "property": "phonon spectrum", "method": {"name": "harmonic phonons by finite displacements in r²SCAN+U", "program": "The DFT code for the forces and phonopy 4.13 for the interpolation, with our own scripts for the force constants and sums", "known_error": "Our tests against measurement had no spectrum whose electrons changed their state."}, "notes": ["The vibrations are calculated without spin–orbit coupling, which can shift them with such heavy atoms.", "The remaining notes are on the crystal's structure and ground state.", "A real form can lie above another if it is made at high pressure or temperature. DFT can also misrank two forms, as r²SCAN puts rutile above anatase, and hcp Co above bcc.", "The ground state's moments on uranium are the spins alone, without the orbital moments that spin–orbit coupling brings. The real moments on uranium, and their order, may be quite different, or they may vanish.", "In our tests on UO₂, CeO₂ and CeF₃, the gap in r²SCAN+U was about 1 to 3 eV too narrow (against the measured gaps in Chen and Kaltsoyannis, J. Phys. Chem. C 126, 11426, 2022; Lukens et al., Chemical Science, 2023; and Itoh et al., Journal of Luminescence, 2009).", "With spin–orbit coupling a gap in r²SCAN+U is usually too narrow, so it needn't be nearer the real one than the gap without.", "r²SCAN+U can choose the wrong magnetic order, or give one to a crystal that really has none."], "caution": "Some of these results are doubtful; see the notes after them.", "values": {"has_imaginary_modes": null, "highest_frequency_cm-1": null, "mean_frequency_cm-1": null, "zero_point_energy_meV_per_atom": null, "vibrational_entropy_J_per_K_mol_atoms": null, "isochoric_heat_capacity_J_per_K_mol_atoms": null}, "structure": {"cell": {"a": 5.325, "c": 14.1}, "sites": [["Rb", "2c", "1/3", "2/3", 0.25], ["U", "2a", 0, 0, 0], ["S", "4f", "1/3", "2/3", 0.5967], ["O", "4f", "1/3", "2/3", 0.009], ["O", "12k", 0.1819, 0.3638, 0.6312]], "relaxed_in": "r²SCAN+U (U = 1 eV on uranium)", "starting_structure": "a measured one from the Crystallography Open Database"}, "ground_state": {"method": "r²SCAN+U", "program": "dft", "energy_above_hull_meV_per_atom": 27, "magnetic_order": "ferromagnetic", "kind_of_order_is_decided_in_this_method": false}, "notes_on_the_results": {"notes": ["The spectrum isn't settled, since shifts of the atoms by about 0.003 Å changed the energy or the moments by more than harmonic forces allow.", "So the following numbers, which the forces give all the same, don't count as values. They may be far off, and show neither that the crystal is stable nor that it would distort. They were found by frozen waves at 4 distinct wavevectors, interpolated by phonopy from a superlattice that is at least 10 Å across. The lowest mode is 70i cm⁻¹ at Γ.", "At Γ the optical modes are at 70i (×2), 52i (×2), 27 (×2), 49, 64 (×2), 73 (×2), 78, 85, 117, 118, 120, 121, 133 (×2), 138 (×2), 180, 184 (×2), 185, 188, 190 (×2), 197 (×2), 200 (×2), 203, 452 (×2), 454 (×2), 455 (×2), 459 (×2), 589 (×2), 591 (×2), 597 (×2), 599 (×2), 637, 662, 663, 665, 984, 985 (×2), 986, 1104, 1105 (×2), 1111 (×2), 1113, 1114 (×2), 1114, 1120 (×2) and 1146 cm⁻¹. That is without the field of a longitudinal wave, with which the highest is 1200 cm⁻¹. The whole spectrum's top is 1206 cm⁻¹.", "On the zone's boundary, where a wave doubles the cell, the lowest mode at each point is 62i cm⁻¹ at A, 49i cm⁻¹ at M and 45i cm⁻¹ at L.", "With every imaginary mode, which is 3.5% of all, taken as a real one of the same size, the sums over the zone give a mean frequency of 456 cm⁻¹, a zero-point energy of 84.8 meV per atom, and at 298 K an entropy of 23.9 and a heat capacity of 16.8 J/(K·mol of atoms). The lowest gap in the spectrum runs from 242 to 440 cm⁻¹.", "The remaining notes are on the crystal's structure and ground state.", "Another structure of this formula, in space group P6_3/mmc too, with much the same sites, lies 6 meV per atom below the crystal.", "The magnetic order is undecided, since the lowest states are too close to rank with confidence.", "The gap depends on the order: in r²SCAN+U and on the same k-points, another state, with opposed spins and no net moment, has a gap that is 0.07 eV wider."]}, "run_times": {"this_property": ["r²SCAN+U single point (24 atoms, 72 k-points, spin-polarised): 70 s on 4 vCPUs (AMD EPYC).", "r²SCAN+U single point, 15 runs (spin-polarised): from 2.1 min to 14 min (both of those: 24 atoms, 72 k-points) on 16 vCPUs (AMD EPYC), summing to 2.1 h.", "r²SCAN+U single point, 26 runs (48 atoms, 36 k-points, spin-polarised): 12 to 17 min each on 32 vCPUs (AMD EPYC), summing to 6.1 h.", "PBEsol+U single point, 9 runs (24 atoms, spin-polarised): from 14 s (32 k-points, light settings) to 8.0 min (50 k-points) on 4 vCPUs (AMD EPYC), summing to 20 min.", "PBEsol+U search for the lowest filling of the orbitals, 2 runs (24 atoms, 9 k-points, spin-polarised, light settings): 8 s to 2.9 min each on 4 vCPUs (AMD EPYC).", "PBEsol+U relaxation (24 atoms, 50 k-points, spin-polarised, 7 steps): 48 s on 16 vCPUs (AMD EPYC).", "PBEsol+U single point with band energies, 2 runs (24 atoms, 147 k-points, spin-polarised): 11 s (bands at 8 k-points) and 21 s (bands at 39 k-points) on 16 vCPUs (AMD EPYC).", "PBEsol+U DFPT permittivity and Born charges with their ground state (24 atoms, 50 k-points, spin-polarised): 1.7 min on 16 vCPUs (AMD EPYC).", "phonopy, phonon spectrum and thermal properties from given force constants (24 atoms): 5 s on 4 vCPUs (AMD EPYC).", "Together these used 232 vCPU-hours."]}}